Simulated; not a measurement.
{"formula": "RbNaSnO3", "space_group": "C2/c", "property": "Bader charges", "method": {"name": "r²SCAN, with Bader's analysis of the density", "program": "our DFT code", "known_error": "In our tests on over 100 crystals, our DFT code's and VASP's mean charges of an element differed by 0.01 e in the median, and by about 0.3 e at most, in perchlorates, where our DFT code's match a calculation with all the electrons."}, "notes": ["A Bader charge is not an oxidation state: in a salt it's usually smaller, and in an alloy it also counts how the atoms share the space.", "Our own script averages the atoms' charges, and gives any maximum of the density on a bond between two like atoms of a non-metal or metalloid to those atoms.", "The values leave out spin–orbit coupling.", "The remaining notes are on the crystal's structure and ground state.", "The gap in r²SCAN is typically 20 to 30% too narrow, by our tests."], "values": {"mean_charges_e": {"Rb": 0.83, "Na": 0.88, "Sn": 2.38, "O": -1.36}, "mean_basin_volumes_Å3": {"Rb": 24.9, "Na": 8.6, "Sn": 12.1, "O": 17.4}}, "structure": {"cell": {"a": 5.954, "b": 11.531, "c": 5.732, "beta": 97.31}, "sites": [["Rb", "4e", 0, 0.2361, 0.25], ["Na", "4e", 0, 0.9215, 0.25], ["Sn", "4e", 0, 0.5571, 0.25], ["O", "4e", 0, 0.7246, 0.25], ["O", "8f", 0.2204, 0.4751, 0.4971]], "relaxed_in": "r²SCAN", "starting_structure": "a calculated one, made by putting other elements into a structure from the Materials Project or the Crystallography Open Database and relaxing it with the learned potential PET-OMat"}, "ground_state": {"method": "r²SCAN", "program": "our DFT code", "energy_above_hull_meV_per_atom": 37, "magnetic_order": "none"}, "run_times": {"this_property": ["Our DFT code, r²SCAN single point with Bader charges (12 atoms, 200 k-points): 33 s on 4 vCPUs (Intel Xeon)."]}}